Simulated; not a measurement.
{"formula": "C7H8BrCuNO", "space_group": "P-1", "property": "electric field gradients and quadrupole couplings", "method": {"name": "r²SCAN+rVV10", "program": "dft", "known_error": "In our tests on 74 crystals, none a known magnet or with a U, 83 quadrupole couplings lay typically 10% from the measured ones, but small ones can be far off, and in four salts with nearly degenerate d orbitals Fe's Mössbauer splittings were mostly 1.6 to 3 times too large."}, "notes": ["The gradients are for atoms at rest. Vzz is the tensor's principal value of largest size. A coupling is the size of eQVzz/h, for the isotope's tabulated quadrupole moment Q (Stone, IAEA, INDC(NDS)-0833, 2021). A site's number counts its element's sites in the structure's order.", "The gradients are those of the magnetic state, whose order, uneven filling of the orbitals or slight distortion can give a site a gradient or an asymmetry that the structure's symmetry forbids. Where it makes a site's atoms differ, the largest is given. An NQR line leaves out the hyperfine field of that order, which would split it.", "Our tests had no ²H, and no ¹⁴N in a molecule. Where water or a CH₃, NH₃ or NH₄ group turns, a measured coupling is an average, and can be far smaller.", "The remaining notes are on the crystal's structure and ground state.", "r²SCAN binds monovalent Cu in oxides too weakly against divalent Cu and the metal, by about 0.1 eV for each Cu atom in our test against measurement. So it makes Cu₂O unstable against CuO and Cu, though the real one is stable. r²SCAN binds monovalent Cu in halides too weakly against divalent Cu and the metal, by 0.3 to 0.5 eV for each Cu atom in our tests against measurement. So it makes the real CuCl, CuBr and CuI unstable, and halides with less Cu too stable.", "Without a U, the gap in r²SCAN+rVV10 of a compound with moments on an open d shell can be several times too narrow.", "r²SCAN+rVV10 can choose the wrong magnetic order, or give one to a crystal that really has none."], "caution": "Some of these results are doubtful; see the notes after them.", "values": {"sites": {"N": {"Vzz_1e21_V_per_m2": -5.18, "asymmetry": 0.0, "isotope": "14N", "quadrupole_coupling_size_MHz": 2.56, "highest_NQR_line_MHz": 1.92}, "H1": {"Vzz_1e21_V_per_m2": 2.76, "asymmetry": 0.07, "isotope": "2H", "quadrupole_coupling_size_MHz": 0.191, "highest_NQR_line_MHz": 0.147}, "H2": {"Vzz_1e21_V_per_m2": 2.58, "asymmetry": 0.06, "isotope": "2H", "quadrupole_coupling_size_MHz": 0.178, "highest_NQR_line_MHz": 0.137}, "H3": {"Vzz_1e21_V_per_m2": 2.74, "asymmetry": 0.09, "isotope": "2H", "quadrupole_coupling_size_MHz": 0.189, "highest_NQR_line_MHz": 0.146}, "H4": {"Vzz_1e21_V_per_m2": 2.64, "asymmetry": 0.06, "isotope": "2H", "quadrupole_coupling_size_MHz": 0.183, "highest_NQR_line_MHz": 0.14}, "H5": {"Vzz_1e21_V_per_m2": 2.85, "asymmetry": 0.03, "isotope": "2H", "quadrupole_coupling_size_MHz": 0.197, "highest_NQR_line_MHz": 0.149}, "H6": {"Vzz_1e21_V_per_m2": 2.66, "asymmetry": 0.04, "isotope": "2H", "quadrupole_coupling_size_MHz": 0.184, "highest_NQR_line_MHz": 0.14}, "H7": {"Vzz_1e21_V_per_m2": 2.86, "asymmetry": 0.05, "isotope": "2H", "quadrupole_coupling_size_MHz": 0.198, "highest_NQR_line_MHz": 0.151}, "H8": {"Vzz_1e21_V_per_m2": 2.62, "asymmetry": 0.02, "isotope": "2H", "quadrupole_coupling_size_MHz": 0.181, "highest_NQR_line_MHz": 0.137}, "Cu": {"Vzz_1e21_V_per_m2": -4.65, "asymmetry": 0.3, "Vzz_axis": "at 89° to its shortest bond (to O)", "isotope": "63Cu", "quadrupole_coupling_size_MHz": 24.7, "highest_NQR_line_MHz": 12.5}, "C1": {"Vzz_1e21_V_per_m2": 3.26, "asymmetry": 0.45}, "C2": {"Vzz_1e21_V_per_m2": 2.95, "asymmetry": 0.15}, "C3": {"Vzz_1e21_V_per_m2": 3.01, "asymmetry": 0.88}, "C4": {"Vzz_1e21_V_per_m2": 3.1, "asymmetry": 0.96}, "C5": {"Vzz_1e21_V_per_m2": 3.88, "asymmetry": 0.09}, "C6": {"Vzz_1e21_V_per_m2": -0.92, "asymmetry": 0.89}, "C7": {"Vzz_1e21_V_per_m2": 2.88, "asymmetry": 0.03}, "O": {"Vzz_1e21_V_per_m2": -14.3, "asymmetry": 0.81, "isotope": "17O", "quadrupole_coupling_size_MHz": 8.83, "highest_NQR_line_MHz": 2.41}, "Br": {"Vzz_1e21_V_per_m2": 26.5, "asymmetry": 0.18, "isotope": "79Br", "quadrupole_coupling_size_MHz": 197, "highest_NQR_line_MHz": 99.3}}}, "structure": {"cell": {"a": 4.079, "b": 8.348, "c": 11.468, "alpha": 90.95, "beta": 90.45, "gamma": 97.96}, "sites": [["N", "2i", 0.0064, 0.1171, 0.2429], ["H", "2i", -0.0021, 0.5075, 0.1817], ["H", "2i", 0.1403, 0.6641, 0.4507], ["H", "2i", 0.1902, 0.9432, 0.1435], ["H", "2i", 0.2297, 0.3868, 0.469], ["H", "2i", 0.2619, 0.4177, -0.0012], ["H", "2i", 0.2745, 0.5611, 0.642], ["H", "2i", 0.3632, 0.1322, 0.9796], ["H", "2i", 0.4435, 0.7673, 0.6248], ["Cu", "2i", 0.0874, 0.0312, 0.628], ["C", "2i", 0.0013, 0.6977, 0.5266], ["C", "2i", 0.0449, 0.3838, 0.1687], ["C", "2i", 0.0491, 0.728, 0.7448], ["C", "2i", 0.153, 0.0692, 0.1465], ["C", "2i", 0.1927, 0.334, 0.0685], ["C", "2i", 0.2136, 0.6841, 0.6357], ["C", "2i", 0.2496, 0.1742, 0.0573], ["O", "2i", 0.0678, 0.1425, 0.4844], ["Br", "2i", 0.4034, 0.2465, 0.7339]], "relaxed_in": "r²SCAN+rVV10", "starting_structure": "a measured one from the Crystallography Open Database"}, "ground_state": {"method": "r²SCAN+rVV10", "program": "dft", "energy_above_hull_meV_per_atom": 221, "magnetic_order": "antiferromagnetic"}, "notes_on_the_results": {"notes": ["By Löwdin's projections, Cu's d orbitals hold 9.37 electrons, and dxy + dx²−y² − (dxz + dyz)/2 − dz² is −0.49, with z along the axis of Vzz. These counts move charge from anions to cations, so they compare only between sites with like neighbours, and to about 0.03 electron. A positive imbalance makes Vzz more positive, but uneven p orbitals, which aren't counted, often outweigh it.", "Where the asymmetry is near 1, Vzz's sign and axis say little."]}, "run_times": {"this_property": ["r²SCAN+rVV10 single point with electric field gradients (76 atoms, 72 k-points, spin-polarised): 2.4 min on 16 vCPUs (AMD EPYC).", "r²SCAN+rVV10 single point (76 atoms, 72 k-points, spin-polarised): 2.7 min on 16 vCPUs (AMD EPYC).", "Together these used 81 vCPU-minutes."]}}